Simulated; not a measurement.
{"what": "The least recoil energy that knocks Se off a surface, as in sputtering and in the ion step of plasma atomic layer etching", "surface": "a monolayer of WSe₂", "kick": "It's given to the Se atom, along the outward normal.", "series": "Other records change the material, its ending, the modifier, its coverage, the kicked atoms or the angle.", "method": "Born–Oppenheimer molecular dynamics in plane-wave PAW DFT, with r²SCAN in VASP, a cutoff of 400 eV and no dipole correction. It has Γ alone, Gaussian smearing of 0.08 eV, whose free energy it follows, and the PAW files Se and W.", "search": "The kicked atoms are given one common velocity, and the rest start still, at 0 K. Velocity Verlet moves them on VASP's forces, with no thermostat and a time step that keeps each move under about 0.1 Å. As bonds stretch, the electrons are solved again from spin-polarised starts, and a lower state is taken. A trial near the threshold then goes back to about where that state became the lower. The energy that it still gains is added to the outward motion of the kicked atoms and their ligands. A trial ends once the leading atom has turned back, or has come clear, with whatever it carries, by 2.5 Å more than the covalent radii's sum and at least 4 Å, or by 0.8 Å less once it's over the whole slab and pulled by under 0.2 eV/Å. One that does neither in 1.6 ps or 700 steps, or that nears the slab's next image, counts as not leaving. One that is clear counts as leaving if it has energy to spare. That is its kinetic energy along the normal, less the binding that remains and the numerical drift of the total energy, of which a hot molecule, or one with atoms that weren't kicked, is charged only its rise's share. The binding comes from the slab and the fragment calculated apart, each neutral and as it stands. Kicks are tried until one that takes it off and one that doesn't lie within 6%. That assumes that a stronger kick never does less, which can fail where the atom runs into others or can take them with it. Where that seemed likely, a weaker kick was tried too.", "limits": "This is one site and one direction, and counts only the first flight. What leaves is taken to be neutral, and the electrons stay in their lowest state that was found. Their total spin is free to change, which a real flight may be too quick for, and would then cost more. There are no vibrations, which would spread the threshold, and no spin–orbit coupling, which would lower it for a heavy open-shell atom. It isn't the ion energy at which sputtering begins, since an ion passes on only part of its energy, and that has to be turned outwards.", "check_against_measurements": "Three thresholds in r²SCAN were checked against electron-beam damage. A threshold's largest part is the energy to free an atom, which was checked by 24 elements' cohesive energies, without zero-point or spin–orbit terms. In r²SCAN those are a mean of 0.36 eV (6%) off, and the differences between elements 0.51 eV (25%), of which 94% have the right sign. Those differences miss the mark of 20% that was set beforehand. The three thresholds meet theirs, which counts as a pass for a compound's bare sheet, though only one of them is such a sheet.", "slab": "W₁₆Se₃₂, over 151 Å². The sheet has the bulk crystal's lattice, and hangs free. Its lattice is r²SCAN+rVV10's, from our DFT code. Its free atoms were relaxed in r²SCAN in VASP, to a largest force of 0.01 eV/Å.", "threshold_in_r²SCAN": {"eV": 6.07, "between_eV": [5.933, 6.259], "found": "where the spare energy vanishes, by interpolation", "the_Se_leaves_just_above_it_as": "Se", "ratio_to_the_frozen_removal_energy": 1.04}, "the_kicked_atoms": {"about": "In r²SCAN, before the kick. Bonds are judged by distance, up to 1.25 times the covalent radii's sum, but none is counted between a compound's cations, and only one for an H on a non-metal. Bader's charges scatter by about 0.1 e between like atoms.", "kicked_mass_Da": 79.0, "depth_of_the_Se_under_the_highest_atom_Å": 0.0, "bonds_to_the_rest_Å": {"Se–W": [2.53, 2.53, 2.53]}, "Bader_charges_e": {"the_kicked_Se": -0.5, "mean_of_the_atoms_that_hold_it": {"W": 0.99}}, "the_slab's_gap_on_these_k_points_eV": 2.45}, "frozen_removal_energy": {"about": "The energy to take the kicked atoms far away with every atom frozen, theirs and the slab's, as single points on the r²SCAN structure. The slab and the free atoms are each neutral, and each the lowest that a few starting spins led to. The other methods start from r²SCAN's electronic states, and only rVV10 has long-range dispersion. Nothing relaxes, so it's more than a desorption energy.", "eV": {"r²SCAN": 5.82, "r²SCAN+rVV10": 6.07, "PBEsol": 6.37, "RPBE": 5.01, "HSE06": 5.9}, "the_methods": "agree that it costs energy", "spread_eV": 1.36, "spread_%_of_r²SCAN's": 23.3, "moments_in_r²SCAN_μB": {"free Se": 2, "the slab that is left": 0.0}}, "trials_in_r²SCAN": [{"kick_eV": 5.933, "outcome": "Se comes clear, but would fall back", "after_fs": 240, "steps_calculated": 55, "highest_rise_Å": 2.85, "kinetic_energy_along_the_normal_eV": 0.05, "binding_that_remains_eV": 0.18, "spare_eV": -0.15, "gained_by_changes_of_spin_state_eV": 0.01, "drift_of_the_total_energy_%_of_the_kick": 0.3}, {"kick_eV": 6.259, "outcome": "Se leaves", "after_fs": 176, "steps_calculated": 43, "highest_rise_Å": 3.0, "kinetic_energy_along_the_normal_eV": 0.37, "binding_that_remains_eV": 0.16, "spare_eV": 0.19, "gained_by_changes_of_spin_state_eV": 0.07, "drift_of_the_total_energy_%_of_the_kick": 0.3}, {"kick_eV": 8.449, "outcome": "Se leaves", "after_fs": 95, "steps_calculated": 34, "highest_rise_Å": 2.99, "kinetic_energy_along_the_normal_eV": 2.64, "binding_that_remains_eV": 0.16, "spare_eV": 2.47, "gained_by_changes_of_spin_state_eV": 0.32, "drift_of_the_total_energy_%_of_the_kick": 0.2}], "the_slowest_flight_that_left": {"about": "In r²SCAN, after the kick of 6.259 eV. The rise, the kinetic energy and the pull are along the normal, for the centre of mass of the kicked atoms with any ligands that hung on them, less any that have broken away. Their moment is that within the PAW spheres, which hold only part of it.", "columns": ["fs", "rise_Å", "kinetic_energy_eV", "the_cell's_potential_energy_eV", "pull_back_eV_per_Å", "moment_μB"], "rows": [[14.93, 0.56, 4.82, 1.43, 3.9, 0.0], [32.44, 1.08, 2.79, 3.37, 3.55, 0.0], [52.03, 1.52, 1.41, 4.66, 2.79, 0.0], [86.06, 2.02, 0.68, 5.35, 0.5, 0.97], [128.06, 2.51, 0.49, 5.59, 0.3, 1.05], [176.06, 3.0, 0.37, 5.63, 0.19, 1.09]], "hardest_pull_eV_per_Å": 3.99, "at_a_rise_of_Å": 0.65, "as_Se_comes_clear": {"angle_from_the_normal_deg": 1, "kinetic_energy_of_its_sideways_motion_eV": 0.0, "kinetic_energy_of_the_slab_eV": 0.28, "largest_move_of_an_atom_of_the_slab_Å": 0.21}}, "least_energy_of_a_particle_that_could_give_the_kick": {"about": "By the kinematics of one elastic head-on collision, from the r²SCAN threshold. They hold only for one direct hit from behind the atom, as by an electron that has crossed a thin foil, and aren't thresholds for a plasma's ions.", "an_ion_eV": {"He": 33.1, "Ne": 9.37, "Ar": 6.81, "Kr": 6.08, "Xe": 6.47}, "an_electron_keV": 185.0}, "tests_of_the_method": {"The frozen removal energy in r²SCAN on a shifted 2×2 mesh": {"eV": 5.75, "difference_eV": -0.07, "difference_%": -1.1}}, "structure": {"about": "In Å, with atoms counted from 0.", "cell": [[13.2, 0.0, 0.0], [-6.6, 11.431, 0.0], [0.0, 0.0, 17.3]], "symbols": ["Se", "Se", "Se", "Se", "Se", "Se", "Se", "Se", "Se", "Se", "Se", "Se", "Se", "Se", "Se", "Se", "W", "W", "W", "W", "W", "W", "W", "W", "W", "W", "W", "W", "W", "W", "W", "W", "Se", "Se", "Se", "Se", "Se", "Se", "Se", "Se", "Se", "Se", "Se", "Se", "Se", "Se", "Se", "Se"], "positions": [[1.651, 0.953, 2.005], [0.0, 3.811, 2.007], [-1.649, 6.669, 2.007], [-3.298, 9.527, 2.008], [4.951, 0.954, 2.007], [3.3, 3.811, 2.007], [1.65, 6.669, 2.007], [0.001, 9.526, 2.008], [8.251, 0.953, 2.008], [6.601, 3.811, 2.008], [4.951, 6.669, 2.008], [3.3, 9.525, 2.008], [11.549, 0.952, 2.007], [9.9, 3.81, 2.008], [8.25, 6.669, 2.008], [6.6, 9.525, 2.007], [0.001, 1.905, 3.667], [-1.65, 4.764, 3.668], [-3.299, 7.622, 3.668], [-4.949, 10.479, 3.667], [3.3, 1.905, 3.667], [1.65, 4.763, 3.668], [0.001, 7.622, 3.668], [-1.649, 10.48, 3.668], [6.601, 1.906, 3.668], [4.951, 4.763, 3.668], [3.301, 7.62, 3.669], [1.651, 10.479, 3.669], [9.901, 1.905, 3.668], [8.251, 4.764, 3.669], [6.601, 7.621, 3.669], [4.951, 10.478, 3.668], [1.651, 0.953, 5.327], [0.0, 3.81, 5.329], [-1.649, 6.67, 5.329], [-3.299, 9.528, 5.329], [4.95, 0.954, 5.328], [3.3, 3.809, 5.328], [1.65, 6.668, 5.329], [0.001, 9.527, 5.329], [8.251, 0.953, 5.329], [6.601, 3.811, 5.33], [4.951, 6.668, 5.329], [3.301, 9.526, 5.329], [11.551, 0.952, 5.328], [9.901, 3.81, 5.329], [8.251, 6.67, 5.329], [6.602, 9.526, 5.328]], "held_atoms": [], "kicked_atoms": [32], "direction_of_the_kick": [0, 0, 1], "moves_of_over_0.2_Å_by_the_end_of_the_trial_at_6.259_eV": {"W 16": [0.14, -0.08, 0.12], "W 19": [0.0, 0.16, 0.12], "W 20": [-0.14, -0.08, 0.12], "Se 32": [0.0, -0.01, 3.0]}}, "run_times": ["r²SCAN relaxation in VASP (48 atoms): 405 s on 16 vCPUs (AMD EPYC).", "single point in VASP (r²SCAN), 7 runs (47 to 48 atoms): 68 to 550 s each on 16 vCPUs (AMD EPYC, Intel Xeon).", "single points of a free atom or molecule in VASP, in several spin states (r²SCAN) (1 atoms): 37 s on 16 vCPUs (AMD EPYC).", "a leg of a r²SCAN trajectory in VASP, 4 runs (48 atoms): 2,062 to 3,997 s each on 16 vCPUs (AMD EPYC).", "single points in VASP (r²SCAN, r²SCAN+rVV10, PBEsol, RPBE), 2 runs (47 to 48 atoms): 152 to 175 s each on 16 vCPUs (AMD EPYC, Intel Xeon).", "single points of a free atom or molecule in VASP, in several spin states (r²SCAN, r²SCAN+rVV10, PBEsol, RPBE) (1 atoms): 63 s on 16 vCPUs (AMD EPYC).", "r²SCAN single point in VASP, with Bader's charges by critic2 (48 atoms): 139 s on 16 vCPUs (Intel Xeon).", "single points in VASP (r²SCAN, HSE06), 2 runs (47 to 48 atoms): 284 to 308 s each on 16 vCPUs (AMD EPYC).", "single points of a free atom or molecule in VASP, in several spin states (r²SCAN, HSE06) (1 atoms): 50 s on 16 vCPUs (Intel Xeon)."]}